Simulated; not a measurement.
{"formula": "CoPt", "space_group": "P4/mmm", "property": "Bader charges", "method": {"name": "r²SCAN, with Bader's analysis of the density", "program": "our DFT code", "known_error": "In our tests on over 100 crystals, our DFT code's and VASP's mean charges of an element differed by 0.01 e in the median, and by about 0.3 e at most, in perchlorates, where our DFT code's match a calculation with all the electrons."}, "notes": ["A Bader charge is not an oxidation state: in a salt it's usually smaller, and in an alloy it also counts how the atoms share the space.", "Our own script averages the atoms' charges, and gives any maximum of the density on a bond between two like atoms of a non-metal or metalloid to those atoms.", "Electrons between the atoms, as in an electride, count as an atom's unless the density has a maximum there.", "The values leave out spin–orbit coupling.", "The remaining notes are on the crystal's structure and ground state.", "r²SCAN puts the magnetic metals Cr, Fe and Co too low in energy beside many of their compounds, so one that has been made can seem unstable, most of all where that element is among its competing phases.", "r²SCAN can give a metal moments that are too large, or that the real one lacks, and can choose the wrong order."], "structure": {"cell": {"a": 2.675, "c": 3.732}, "sites": [["Co", "1a", 0, 0, 0], ["Pt", "1d", 0.5, 0.5, 0.5]], "relaxed_in": "r²SCAN", "starting_structure": "a measured one from the Crystallography Open Database"}, "values": {"mean_charges_e": {"Co": 0.58, "Pt": -0.58}, "mean_basin_volumes_Å3": {"Co": 10.0, "Pt": 16.7}}, "ground_state": {"method": "r²SCAN", "program": "our DFT code", "energy_above_hull_meV_per_atom": 3, "magnetic_order": "ferromagnetic"}, "run_times": {"this_property": ["Our DFT code, r²SCAN single point with Bader charges (2 atoms, 7,776 k-points, spin-polarised): 24 s on 4 vCPUs (AMD EPYC)."]}}